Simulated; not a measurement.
{"formula": "NiSnF4", "space_group": "C2", "property": "orbital make-up of the electronic states", "method": {"name": "r²SCAN+U+rVV10 (U = 2.4 eV on Ni), with Löwdin's projections of the states", "program": "our DFT code", "known_error": "In our tests on eleven compounds of Cr to Ni, VASP's U, which acts on other orbitals than our DFT code's, gave the d states 1 to 9 points more of the valence edge, in one made the lowest empty state another band's, and moved the d states' centre up by up to 0.4 eV and the anion's p down by up to 0.6 in the five where those were compared, while another choice of orbitals often changes a share by 10 to 60% of itself."}, "notes": ["Our DFT code projects the states on free atoms' orbitals, made orthogonal by Löwdin's method, and our own script averages over energy, so counts and shares are approximate.", "A shell's centre is the mean energy of the middle 80% of its filled states, over all its element's atoms, and its marks are the means around their 10% and 90% points. Its count includes its share of the bonds, so a formally empty shell has one too.", "What a shell has below the lowest energy that is counted, as in the 2s bands of N, O and F, is left out, so its count can be short.", "Energies are from the valence-band top, and states are counted down to −12 eV, or −17 for Sn 5s. A shell may have gaps between its marks, so its centre is a mean and needn't be a level. Weight in a distant band can pull a mark far out, and the centre too.", "The U lowers the filled states of the shell that it acts on and raises the empty ones, so these figures depend on its size.", "The shares of the highest filled and the lowest empty state are means over any states that are degenerate with them. Those within 0.3 eV can differ, since a flatter band nearby can outweigh that state.", "The rest of the states lies in shells that aren't named, such as most elements' outer s, or in no orbital, as between the atoms. Most metals' empty p shells aren't projected on, so their neighbours' counts and shares take in part of that weight.", "These states are calculated without spin–orbit coupling, which would split Sn 5p.", "The remaining notes are on the crystal's structure and ground state.", "In our tests on five chlorides and bromides, the gap in r²SCAN with a U was up to 1.5 eV too narrow. We have tested no fluoride, whose gap may be several eV too narrow.", "r²SCAN+U+rVV10 can choose the wrong magnetic order, or give one to a crystal that really has none."], "caution": "The crystal's structure or ground state is in some doubt; see the notes after the results.", "structure": {"cell": {"a": 13.128, "b": 5.446, "c": 4.887, "beta": 109.1}, "sites": [["Ni", "2a", 0, 0, 0], ["Ni", "2b", 0, 0.4713, 0.5], ["Sn", "4c", 0.2127, 0.6195, 0.237], ["F", "4c", 0.057, 0.7301, 0.2949], ["F", "4c", 0.0661, 0.2432, 0.2983], ["F", "4c", 0.1403, 0.455, 0.8318], ["F", "4c", 0.1515, 0.9372, 0.9743]], "relaxed_in": "r²SCAN+U+rVV10 (U = 2.4 eV on Ni)", "starting_structure": "a calculated one from the Alexandria database"}, "values": {"filled_shells": {"Ni 3d": {"electrons_per_atom": 8.1, "centre_eV": -2.7, "lower_mark_eV": -5.8, "upper_mark_eV": -1.3}, "Sn 5s": {"electrons_per_atom": 1.7, "centre_eV": -3.63, "lower_mark_eV": -7.6, "upper_mark_eV": -0.4}, "Sn 5p": {"electrons_per_atom": 0.9, "centre_eV": -3.91, "lower_mark_eV": -6.3, "upper_mark_eV": -0.8}, "F 2p": {"electrons_per_atom": 5.7, "centre_eV": -4.34, "lower_mark_eV": -6.4, "upper_mark_eV": -2.2}}, "shares_within_0.3_eV_of_the_valence_band_top_percent": {"Sn 5s": 52, "F 2p": 30, "Sn 5p": 10, "Ni 3d": 7, "the rest": 2}, "shares_within_0.3_eV_of_the_conduction_band_bottom_percent": {"Sn 5p": 56, "Ni 3d": 26, "F 2p": 8, "Sn 5s": 2, "the rest": 9}, "shares_of_the_highest_filled_state_percent": {"Sn 5s": 54, "F 2p": 28, "Sn 5p": 8, "Ni 3d": 6, "the rest": 3}, "shares_of_the_lowest_empty_state_percent": {"Sn 5p": 57, "Ni 3d": 25, "F 2p": 9, "Sn 5s": 1, "the rest": 9}}, "ground_state": {"method": "r²SCAN+U+rVV10", "program": "our DFT code", "energy_above_hull_meV_per_atom": 47, "magnetic_order": "ferrimagnetic"}, "notes_on_the_results": {"notes": ["The remaining notes are on the crystal's structure and ground state.", "Another structure of this formula, one from Alexandria in space group P-1, lies 31 meV per atom below the crystal.", "Its opposed Ni moments are equal, as in an antiferromagnet, and it counts as ferrimagnetic only because no symmetry relates their sites."]}, "run_times": {"this_property": ["Our DFT code, r²SCAN+U+rVV10 single point with density of states (12 atoms, 150 k-points, 1,452-point k-mesh for the density of states, spin-polarised): 2.1 min on 16 vCPUs (AMD EPYC)."]}}